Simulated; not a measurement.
{"formula": "Ca3RuO6", "space_group": "R-3", "property": "surface energy and work function", "of": {"face": "(1 1 -2 0)", "terminations": ["half a plane of O, with Ca at 0.09 Å, 2 O at 0.57 Å, Ca at 0.68 Å, 2 O at 0.95 Å, 2 Ru at 1.54 Å, 2 O at 2.14 Å, Ca at 2.41 Å, 2 O at 2.52 Å, Ca at 3.00 Å, 2 O at 3.12 Å and 2 Ca at 3.88 Å beneath it as cut", "half a plane of O, with 2 Ca at 0.74 Å, 2 O at 1.50 Å and Ca at 1.62 Å beneath it as cut"]}, "method": {"name": "r²SCAN on a slab", "program": "dft", "known_error": "In our r²SCAN tests on four faces of Fe and Ni, work functions were 0.25 to 1.0 eV too low, and Fe's mean surface energy matched measurement; other magnets' are untested."}, "notes": ["The slab was started in the crystal's magnetic order, and no other was tried at the face.", "The surface stress is rough: in our test on one face of a metal, it went from 0.8 to 1.9 N/m with the mesh and the thickness.", "The moments are sizes, for each element's outermost atoms, however deep those lie. Each is within a sphere whose radius is about 0.4 of its atom's shortest bond, so a change in that bond at the face changes the value by that alone.", "The cut leaves half of one plane on each side, and a face that ends in a whole plane can have very different values.", "The cut breaks 15.4 Ca–O (2.30 to 2.41 Å) and 1.7 Ru–O (1.92 Å) bonds per nm², for the two new faces together.", "The slab's two sides differ, so its energy and stress are their means, and any pair of numbers is in the order of the terminations.", "The slab is bare and stoichiometric. A learned potential (PET-OMat) chose its cut and starting positions, from which r²SCAN relaxed it, with its middle held. A reconstruction may have been missed, and no other thickness was tried.", "The remaining notes are on the crystal's structure and ground state.", "Without a U, r²SCAN can turn an insulating oxide or halide with moments into a metal.", "r²SCAN can give a metal moments that are too large, or that the real one lacks, and can choose the wrong order."], "caution": "The crystal's structure or ground state is in some doubt; see the notes after the results.", "structure": {"cell": {"a": 9.33, "c": 10.862}, "sites": [["Ca", "18f", 0.0423, 0.2693, 0.2023], ["Ru", "3a", 0, 0, 0], ["Ru", "3b", 0, 0, 0.5], ["O", "18f", 0.0265, 0.1843, 0.4032], ["O", "18f", 0.027, 0.1791, 0.8964]], "relaxed_in": "r²SCAN", "starting_structure": "a calculated one from the Open Quantum Materials Database", "slab": {"atoms": 60, "thickness_A": 14.0, "surface_cell": {"a": 6.49, "b": 9.03, "gamma": 92.7}}}, "values": {"mean_surface_energy_J_per_m2": 0.95, "work_function_eV": [4.54, 4.23], "mean_tensile_surface_stress_averaged_over_directions_N_per_m": 0.1, "outer_atoms_move_out_from_slab_middle_A": [{"O": 0.06}, {"O": -0.24}], "moment_within_spheres_of_topmost_atoms_μB": [{"Ru": 0.82}, {"Ru": 1.05}], "their_moment_within_spheres_in_the_crystal_μB": [{"Ru": 1.11}, {"Ru": 1.11}]}, "ground_state": {"method": "r²SCAN", "program": "dft", "energy_above_hull_meV_per_atom": 10, "magnetic_order": "ferromagnetic"}, "notes_on_the_results": {"notes": ["The remaining notes are on the crystal's structure and ground state.", "The Ru ions lie on a symmetry axis and, by a rough count from the net moment, may have their d level partly filled. Uniform strains that split it led to no clearly lower state, but no run started from a Jahn–Teller distortion that alternates from ion to ion. So r²SCAN could have missed a gap that needs such a distortion, or an order of the orbitals or charges.", "The ground state leaves out spin–orbit coupling, which is strong on Ru, and can change or remove the moments, and with them the order and any gap."]}, "run_times": {"this_property": ["The learned potential PET-OMat, first guess at the structure, which DFT may not use (20 atoms): 12 s on 4 vCPUs (AMD EPYC).", "The learned potential PET-OMat, screening and relaxations of candidate slabs, 4 runs: from 52 s (at most 96 atoms, 1 face) to 6.0 min (at most 96 atoms, 12 faces) on 16 vCPUs, summing to 14 min.", "r²SCAN relaxation in a fixed cell, 4 runs (spin-polarised, cell with vacuum): from 3.8 min (40 atoms, 36 k-points, 6 steps) to 12 min (120 atoms, 12 k-points, 11 steps) on 16 vCPUs (AMD EPYC), summing to 28 min.", "r²SCAN single point, 7 runs (spin-polarised): from 93 s (20 atoms, 864 k-points) to 9.8 min (120 atoms, 27 k-points, cell with vacuum) on 16 vCPUs (AMD EPYC), summing to 38 min.", "Together these used 21 vCPU-hours.", "These runs were for 4 cuts of its faces together."]}}